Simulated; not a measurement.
{"film": "Al3Ta", "face": "Al₃Ta(110)", "precursor": "Ta(CH3)3Cl2", "co_reactants": ["Al(CH3)3", "H2"], "about": "A calculated cycle of thermal atomic layer deposition (ALD), in growth on one face of the film itself, so it says nothing of nucleation on another material. Its values are calculated, and use a measurement only where they say so. The precursor and the process may never have been tried, and volatility wasn't calculated. * marks an adsorbed species, (g) a gas and (s) a solid. Formulas show which atoms are joined, and no multiple bonds.", "caveat": "In rev-vdW-DF2's tests of this slab with Cl, CO and an adatom, a finer k-mesh than the energies' moved an energy of adsorption by up to 0.01 eV (0.7%), a wider cell (where the site was the same) by 0.01 eV (0.6%), and more held layers by 0.04 eV (2.3%), where the percentages are of those energies' mean size.", "series": ["Thermal ALD on Al₃Ta(110) with Al(CH3)3 and then H2, in which the metal's precursor changes", "Thermal ALD on Al₃Ta(110) from Ta(CH3)3Cl2, in which the co-reactant changes", "Thermal ALD from Ta(CH3)3Cl2 and Al(CH3)3 and then H2, in which the film or its face changes"], "conditions": "Single Al(CH3)3 units are in equilibrium with larger molecules, which are taken to land as such units with no barrier.", "method": {"slab": "The slab was cut from the crystal at rev-vdW-DF2's lattice (a = 3.846, c = 8.550 Å), and is 8.1 Å thick, with its lowest 57% of atoms held and Al outermost. In rev-vdW-DF2 it had the lowest surface energy of 23 endings of 9 low-index faces that aren't polar, each in its smallest cell, at chemical potentials midway between those of the film's equilibria with its two neighbouring solids.", "dft": "Plane-wave PAW DFT in our DFT code. Each adsorbed fragment and each step was calculated alone on a slab about 11 to 14 Å wide. Learned potentials proposed poses and paths, and rev-vdW-DF2 gave the structures and the adsorbates' harmonic vibrations. r²SCAN+rVV10, optB88-vdW and RPBE are single points on those. optB88-vdW is close kin to rev-vdW-DF2, so their agreement shows little. RPBE has no dispersion, and can leave a molecule unbound on those structures, which acts as a false barrier to its landing, so its kinetics means little for bulky precursors.", "network": "The steps were listed by rule: the loss of each ligand, the scissions of small fragments, chosen transfers of H and of ligands, and the ways to volatile products. A step outside that list may be faster. A metal complex or silane that any of our cycles doses is taken only in the pose in which it lands, even where a step makes it on the face. Some have a form that is lower by 0.2 to about 2 eV, so such a step can be far too slow. No step here joins C* to C2*, which can matter. The co-reactant by itself runs on all this cycle's steps, which depend on the precursor's ligands, so its own deposit, and whether growth counts as self-limited, can differ greatly between cycles on one face.", "rates": "Harmonic transition-state theory, on the adsorbates' own modes less a saddle's lowest, with those under 50 cm⁻¹ raised to that, and ideal gases with their full entropy. There's no tunnelling, and equivalent paths count once. Diffusion and a molecule's landing in its adsorbed state are assumed to have no barrier. An atom joins or leaves a solid, with no barrier, as a bare adatom. On a flat face a lone one usually lies well above the solid, so the last ligand may leave more easily at a real step or island. A metal atom can also do so with one of the face's O, as at a kink, and in a further run with one halogen. Either can give etching, which may or may not be real. Where DFT's layers of a compound film's own elements, or of Al or Zn, gather into islands, atoms also pass straight between those and the solids, which can speed etching as well as growth, though a step's values are a lone adatom's. Other atoms first have to leave theirs.", "simulation": "Our own mean-field rate equations, with 15 sites a nm² and nothing fitted to measurements, ran from the clean face for up to 100 cycles. Residues can go on building up for thousands, so even a growth that isn't marked as still changing may later fall, or stop. By-products never return, one with a metal, Si or B but no C or H leaves no faster than its vapour pressure in that functional allows (where it isn't also a reactant, and the calculated solids and 100 Pa of O2 can make it up; RPBE's is often many powers of ten above the others', and can give false etching), and the face keeps its structure. In a cycle, residues stay on top and block the face, and a solid that their chemical potentials favour is only noted. The precursor was also run by itself, on the steps that all its cycles on this face share, and once more with its metal's carbides, nitrides, oxides and phosphides free to grow and one atomic layer of the film within reach. Any carbon of its own can also become graphite, with no barrier, in a third such run, and in no other. In those three its own O, and its N except on a nitride, are crowded as its other fragments are. No other solid has a surface of its own, so the model can miss the growth of an oxide that ends a real window. The cycles ended sooner only where they repeated exactly, or were very slow to integrate. Any others are marked as still changing if their deposit varied by over 5% plus 0.005 atoms a nm² in the last 30, unless they swing. A swing's mean can depend on the time steps. The metal and each calculated compound of the film's two elements can grow, with no barrier to nucleation or to mixing, though a bare metal atom reaches a compound only through its pure solid, and one atomic layer of the earlier film can react in each cycle, or in the whole of a reactant's run by itself. Many windows rest on that depth. Bare foreign adatoms that are under 1e-20 a site name no solid, unless the face also holds islands of them, or bare carbon chains.", "crowding": "A fragment's binding weakens as in DFT's layers of it, or of one with the same two or more atoms other than H, and steeply beyond the densest, which a small cell can make too sharp for a large ligand. Any other, and NH3, is raised by the layer's spreading pressure times its van der Waals footprint, and if it's volatile by at most its binding. Any attraction in DFT's layers is left out, unless single atoms gather into islands. A gas with a calculated vapour pressure counts as volatile above 1e-4 Pa, a sharp switch that can itself start or stop the growth. Only this cycle's own layers lend their curves, so another cycle on this face may crowd the same fragment differently. A molecule that may lie on top of the layer takes almost no room, so one that evaporates slowly can pile up past a layer. A metal complex's saddle is raised as its reactants are, and any other by the mean of its two sides. There are no hydrogen bonds between unlike species, so NH3 and H2O are hindered too much. In 5678 of our rev-vdW-DF2 calculations of a fragment or a saddle in a layer of another, made after this rule was chosen, the mean rise was 0.52 eV, and 0.80 eV by this rule, whose mean error was 0.50 eV (77% of the rises' mean size). 40% of those layers were of O, CO, Cl or F, and 75% on pure metals. A full layer can jam, since a step's products need their whole size in it, which can give a false lack of growth. Growth can be very sensitive to those sizes: making one residue 7% smaller cut one cycle's a hundredfold, and giving fragments that differ only in H their own sizes, in place of one, moved some onsets by over 200 K, in several functionals alike. The model also assumes that H crowds only H, that bare metal atoms crowd only each other, that a co-reactant's own O, N, halogen, Si, B, Al or Zn species crowd only each other (but for O beside a halide or oxide precursor), and that all the rest crowd each other. In DFT's layers those groups do crowd each other. The assumption stands in for a real layer's defects and for reactions on top of it, so the groups' amounts can add up to more than a real face holds. One further run has a single group."}, "checks_against_measurements": ["This model missed our pass mark against published processes (70% of each outcome right, and temperatures within 50 K, better than guessing their median and 75% in order). So did an earlier version, whose cases guided its changes. It ran at its own doses, on flat faces, and is fitted to no case, but wasn't built blind to any. Growth counted, self-limited or not, at any temperature that the paper tried, unless one foreign solid stayed favoured. The figures are rev-vdW-DF2's. Its new cases are too few for a pass. Of 6 processes that grew the metal, it grew it in 3, but all of those are just old cases with one more dose. In 6 that grew an oxide or a nitride, it grew no metal, but nothing else either. For 7 precursors, its temperatures of decomposition were a mean 219 K from the published ones (42% of the absolute temperature; +162 K with its sign), or 120 K (23%; +40 K) if their carbon can become graphite, against 85 K for guessing their median. Many of the published ones are only upper bounds, and one is disputed. On the old cases, which are no test of the changes, it grew the metal in 19 of the 24 that did (RPBE in 4, and rev-vdW-DF2 in 2 if every adsorbate crowds every other), and wrongly in 3 of the 11 that didn't. It was off by 78 K (16%; +58 K) in 18 lowest reported temperatures of growth, against 47 K for guessing, and by 267 K (50%; +255 K) in 8 of decomposition, or 126 K (24%; +37 K) with graphite, against 86 K. Temperatures outside 50 to 650 °C count as those ends, and without graphite 9 of the 15 precursors didn't decompose below 650 °C. Most of the processes that grew the metal burn the ligands of Ru, Rh or Ir, and none confirms the model's growth from a chloride, or of a silicide or an aluminide.", "Against the tabulated enthalpies of 26 whole reactions of 12 precursors (halides, carbonyls and RuO₄), for each molecule of precursor, the mean absolute error was 1.57 eV (47% of the mean size) in rev-vdW-DF2, 1.59 (47%) in r²SCAN+rVV10, 1.94 (57%) in optB88-vdW and 1.76 (52%) in RPBE. Every one was too far uphill in every method, so the methods' spread doesn't show this error. VASP repeated three of them in all but RPBE, and was a further 0.05 to 0.36 eV uphill (2% to 13% of the error). In rev-vdW-DF2, 93 differences between them of over 0.3 eV (5.1 on average) were 15% off, and 95% had the right sign. So rev-vdW-DF2 missed our pass mark (0.5 eV and 15%). For 3 that burn two precursors' ligands, the mean absolute error was 5.53 eV (8.9% of the mean size) in rev-vdW-DF2, 4.46 (7.1%) in r²SCAN+rVV10, 5.67 (9.1%) in optB88-vdW and 4.88 (7.8%) in RPBE. So rev-vdW-DF2 missed our pass mark (the same).", "Against 15 barriers of small molecules on Ru, Rh, Ir and NiAl, derived from measurements (three are those of functionals that match molecular beams, one of them RPBE), the mean absolute error was 0.41 eV (46% of the mean size) in rev-vdW-DF2, 0.50 (55%) in r²SCAN+rVV10, 0.35 (39%) in optB88-vdW and 0.16 (18%) in RPBE. On average rev-vdW-DF2 put the 7 from the gas 0.56 eV (77%) too low, the 5 splittings on the surface 0.29 eV (31%) too low and the 3 recombinations 0.28 eV (22%) too high. In rev-vdW-DF2, 29 differences between them of over 0.2 eV (0.87 on average) were 58% off, and 86% had the right sign. So rev-vdW-DF2 missed our pass mark (0.2 eV and 25%, with differences under 50% off and 85% right in sign). RPBE met it. Trends between faces are barely tested. No measured case had a halogen, a precursor or a large ligand, or was on Mo or a silicide.", "Against 9 binding energies of H, O and small molecules on Ru, Rh and Ir, derived from measurements, the mean absolute error was 0.33 eV (29% of the mean size) in rev-vdW-DF2, 0.49 (43%) in r²SCAN+rVV10, 0.33 (29%) in optB88-vdW and 0.29 (25%) in RPBE. In rev-vdW-DF2, all of them were too strong. RPBE's error is mostly that of NH₃ and two alkanes, which it binds too weakly or not at all. So rev-vdW-DF2 missed our pass mark (0.2 eV and 25%, with differences under 50% off and 85% right in sign). Trends between faces are barely tested. No measured case had a halogen, a precursor or a large ligand, or was on Mo or a compound."], "this_network": {"fragments": 60, "steps": {"with a saddle": 90, "with no saddle on their lowest proposed path": 2, "with an estimated top": 7, "dropped, since a fragment of theirs falls apart by itself": 1}, "layers": 11}, "how_steps_are_given": "All are for the bare face, and count from reactants that lie apart, so crowding changes them. A rate is the constant times each reactant's coverage, and a landing's is for one site at its dose's pressure. The lists of fastest steps rank only scissions, chosen transfers and desorption, and not additions or most other reverse steps, which may be faster.", "cycle": {"simulation": "rev-vdW-DF2's at 300 °C", "outcome": "self-limited growth, off the film's composition; a dose converts or removes nearly all of the main solid within reach, so the amounts may depend on that assumed depth", "route": "One closed route along that cycle's net flows, for one unit of Ta2Al. Others run beside it, so its net reaction needn't be the balance. On balance this route takes up no H2.", "net": {"reaction": "2 Ta(CH3)3Cl2(g) + 5 Al(CH3)3(g) → Ta2Al(s) + 4 Al(CH3)2Cl(g) + 13/4 C2H4(g) + 13/2 CH4(g)", "electronic energy, and free energy at 200, 300 and 400 °C with each gas at 1 bar, in eV": {"rev-vdW-DF2": [-4.28, -7.51, -8.18, -8.82], "r²SCAN+rVV10": [-3.95, -7.17, -7.84, -8.49], "optB88-vdW": [-3.79, -7.01, -7.69, -8.33], "RPBE": [-4.52, -7.74, -8.41, -9.06]}, "by_other_methods": {"about": "Enthalpy at 298 K, partly from measurement. The gases and the solid's free atoms are in each method, in Gaussians, with rev-vdW-DF2's vibrations. It has no spin–orbit coupling, whose lowering of a heavy atom would put deposition further downhill. No rate or simulation uses it. Against the tabulated enthalpies of 12 reductions of gaseous halides and oxides by H₂, the mean absolute error was 0.46 eV (20% of the mean size) in ωB97M-V, 0.55 (23%) in ωB97M(2) and 0.35 (15%) in CCSD(T). So ωB97M-V missed our pass mark (0.5 eV and 15%). On the 26 reactions by which the slabs' methods were checked, the mean absolute error was 0.72 eV (21% of the mean size) in ωB97M-V, 0.85 (25%) in ωB97M(2) and 0.32 (9.4%) in CCSD(T). On the 3 that burn ligands, the mean absolute error was 1.68 eV (2.7% of the mean size) in ωB97M-V, 1.68 (2.7%) in ωB97M(2) and 0.32 (2.1%) in CCSD(T) (on the 1 that gave a value). No scored case had Rh or Ir.", "enthalpy_at_25_°C_eV": {"CCSD(T)": -4.81, "ωB97M-V": -4.71, "ωB97M(2)": -4.11}}}, "doses": [{"dose": "Ta(CH3)3Cl2", "sum": "Al3Ta(s) + 2 Ta(CH3)3Cl2(g) → 3 Ta(s) + 3 Al(CH3)2Cl(g) + Cl*", "steps": [{"step": "Ta(CH3)3Cl2(g) → Ta(CH3)3Cl2*", "times": "2", "rev-vdW-DF2": [-0.57, 0.0, 3.7, 3.6, 3.6], "r²SCAN+rVV10": [-0.56, 0.0, 3.7, 3.6, 3.6], "optB88-vdW": [-0.66, 0.0, 3.7, 3.6, 3.6], "RPBE": [-2.6, -2.1, -1.6]}, {"step": "Ta(CH3)3Cl2* → Ta(CH3)3Cl* + Cl*", "times": "2", "rev-vdW-DF2": [-1.81, 0.26, 9.2, 9.7, 10.0], "r²SCAN+rVV10": [-1.84, 0.36, 8.2, 8.8, 9.3], "optB88-vdW": [-1.64, 0.23, 9.5, 9.9, 10.2], "RPBE": [-1.04, 0.6, 5.6, 6.7, 7.4], "bonds_at_the_saddle": "Ta–Cl 3.30 Å", "log10_prefactor": 12.0}, {"step": "Ta(CH3)3Cl* → Ta(CH3)2Cl* + CH3*", "times": "2", "rev-vdW-DF2": [0.2, 0.64, 7.2, 8.3, 9.2], "r²SCAN+rVV10": [0.29, 0.72, 6.3, 7.7, 8.6], "optB88-vdW": [0.14, 0.57, 7.9, 8.9, 9.7], "RPBE": [-0.01, 0.52, 8.4, 9.4, 10.1], "bonds_at_the_saddle": "Ta–C 3.41 Å", "log10_prefactor": 14.0}, {"step": "Ta(CH3)2Cl* → Ta(CH3)Cl* + CH3*", "times": "2", "rev-vdW-DF2": [0.11, 0.57, 7.6, 8.7, 9.4], "r²SCAN+rVV10": [0.26, 0.63, 7.0, 8.2, 9.0], "optB88-vdW": [0.03, 0.52, 8.1, 9.1, 9.8], "RPBE": [-0.2, 0.39, 9.5, 10.2, 10.8], "bonds_at_the_saddle": "Ta–C 3.98 Å", "log10_prefactor": 13.7}, {"step": "2/5 Al3Ta(s) → 1/5 Ta2Al(s) + Al*", "times": "5/2", "reaction_energy_eV": {"rev-vdW-DF2": 0.61, "r²SCAN+rVV10": 0.75, "optB88-vdW": 0.59, "RPBE": 0.6}}, {"step": "Ta2Al(s) → 2 Ta(s) + Al*", "times": "1/2", "reaction_energy_eV": {"rev-vdW-DF2": 0.96, "r²SCAN+rVV10": 1.23, "optB88-vdW": 0.92, "RPBE": 1.01}}, {"step": "Ta(CH3)Cl* + Cl* → Ta(CH3)Cl2*", "times": "2", "rev-vdW-DF2": [-0.23, 0.28, 9.2, 9.7, 10.1], "r²SCAN+rVV10": [-0.33, 0.25, 9.5, 10.0, 10.3], "optB88-vdW": [-0.18, 0.3, 9.0, 9.6, 10.0], "RPBE": [0.02, 0.41, 7.8, 8.6, 9.1], "bonds_at_the_saddle": "Ta–Cl 4.10 Å", "log10_prefactor": 12.2}, {"step": "Ta(CH3)Cl2* → TaCl2* + CH3*", "times": "2", "rev-vdW-DF2": [7.0, 8.2, 9.0], "r²SCAN+rVV10": [0.34, 0.68, 6.3, 7.6, 8.5], "optB88-vdW": [0.12, 0.59, 7.4, 8.5, 9.2], "RPBE": [-0.09, 0.47, 8.6, 9.5, 10.1], "bonds_at_the_saddle": "Ta–C 3.99 Å", "log10_prefactor": 13.6}, {"step": "TaCl2* → TaCl* + Cl*", "times": "2", "rev-vdW-DF2": [0.41, 0.68, 5.2, 6.4, 7.3], "r²SCAN+rVV10": [0.37, 0.75, 4.4, 5.8, 6.8], "optB88-vdW": [0.38, 0.64, 5.5, 6.7, 7.5], "RPBE": [0.24, 0.65, 5.5, 6.7, 7.5], "bonds_at_the_saddle": "Ta–Cl 3.67 Å", "log10_prefactor": 12.4}, {"step": "TaCl* → Ta* + Cl*", "times": "2", "rev-vdW-DF2": [0.77, 0.92, 2.5, 4.3, 5.5], "r²SCAN+rVV10": [1.04, 1.19, -0.3, 1.9, 3.5], "optB88-vdW": [0.77, 0.91, 2.7, 4.4, 5.6], "RPBE": [0.9, 1.05, 1.2, 3.1, 4.5], "bonds_at_the_saddle": "Ta–Cl 4.01 Å", "log10_prefactor": 12.4}, {"step": "Ta* → Ta(s)", "times": "2", "reaction_energy_eV": {"rev-vdW-DF2": -2.2, "r²SCAN+rVV10": -2.41, "optB88-vdW": -2.14, "RPBE": -2.03}}, {"step": "Al* + Cl* → AlCl*", "times": "3", "rev-vdW-DF2": [0.28, 0.43, 8.1, 8.9, 9.4], "r²SCAN+rVV10": [0.22, 0.46, 7.7, 8.6, 9.2], "optB88-vdW": [0.26, 0.42, 8.1, 8.9, 9.5], "RPBE": [0.26, 0.37, 8.6, 9.3, 9.8], "bonds_at_the_saddle": "Al–Cl 2.26 Å", "log10_prefactor": 12.6}, {"step": "AlCl* + Cl* → AlCl2*", "times": "3", "rev-vdW-DF2": [-0.51, 0.0, 12.8, 12.7, 12.7], "r²SCAN+rVV10": [-0.61, 0.0, 13.0, 13.0, 13.0], "optB88-vdW": [-0.49, 0.0, 12.6, 12.6, 12.6], "RPBE": [-0.45, 0.02, 12.3, 12.4, 12.4], "bonds_at_the_saddle": "Al–Cl 3.12 Å", "log10_prefactor": 12.7}, {"step": "AlCl2* + CH3* → Al(CH3)Cl2*", "times": "3", "rev-vdW-DF2": [-0.65, 9.7, 10.1, 10.3], "r²SCAN+rVV10": [-0.75, 0.1, 10.7, 10.9, 11.0], "optB88-vdW": [-0.65, 0.23, 9.3, 9.7, 10.0], "RPBE": [-0.54, 0.32, 8.4, 9.0, 9.4], "bonds_at_the_saddle": "Al–C 3.55 Å", "log10_prefactor": 11.7}, {"step": "Al(CH3)Cl2* → Al(CH3)Cl* + Cl*", "times": "3", "rev-vdW-DF2": [0.47, 0.51, 7.6, 8.6, 9.2], "r²SCAN+rVV10": [0.54, 0.59, 6.8, 7.9, 8.6], "optB88-vdW": [0.49, 0.5, 7.7, 8.6, 9.3], "RPBE": [0.38, 0.4, 8.7, 9.5, 10.0], "bonds_at_the_saddle": "Al–Cl 5.41 Å", "log10_prefactor": 13.0}, {"step": "Al(CH3)Cl* + CH3* → Al(CH3)2Cl*", "times": "3", "rev-vdW-DF2": [-0.25, 0.18, 9.9, 10.2, 10.5], "r²SCAN+rVV10": [-0.37, 0.1, 10.8, 11.0, 11.1], "optB88-vdW": [-0.23, 0.22, 9.5, 9.9, 10.2], "RPBE": [-0.09, 0.3, 8.7, 9.2, 9.6], "bonds_at_the_saddle": "Al–C 3.65 Å", "log10_prefactor": 11.8}, {"step": "Al(CH3)2Cl* → Al(CH3)2Cl(g)", "times": "3", "rev-vdW-DF2": [1.51, 1.51, 2.6, 5.2, 7.1], "r²SCAN+rVV10": [1.69, 1.69, 0.7, 3.7, 5.7], "optB88-vdW": [1.48, 1.48, 3.0, 5.6, 7.3], "RPBE": [12.1, 13.1, 13.1], "log10_prefactor": 18.6}]}, {"dose": "Al(CH3)3", "sum": "3 Ta(s) + 5 Al(CH3)3(g) + Cl* → Al3Ta(s) + Ta2Al(s) + Al(CH3)2Cl(g) + 13/4 C2H4(g) + 13/2 CH4(g)", "steps": [{"step": "Al(CH3)3(g) → Al(CH3)3*", "times": "5", "rev-vdW-DF2": [-1.18, 0.0, 5.0, 4.9, 4.9], "r²SCAN+rVV10": [-1.39, 0.0, 5.0, 4.9, 4.9], "optB88-vdW": [-1.12, 0.0, 5.0, 4.9, 4.9], "RPBE": [-0.26, 0.0, 1.8, 1.5, 1.3]}, {"step": "Al(CH3)3* → Al(CH3)2* + CH3*", "times": "5", "rev-vdW-DF2": [0.18, 0.31, 9.4, 10.0, 10.4], "r²SCAN+rVV10": [0.34, 0.38, 8.7, 9.4, 9.8], "optB88-vdW": [0.12, 0.29, 9.6, 10.2, 10.5], "RPBE": [0.01, 0.27, 9.8, 10.3, 10.7], "bonds_at_the_saddle": "Al–C 3.39 Å", "log10_prefactor": 12.7}, {"step": "Al(CH3)2* → Al(CH3)* + CH3*", "times": "4", "note": "Its lowest proposed path had no saddle. Any further barrier is the height of a pose on that path over the lowest one.", "rev-vdW-DF2": [0.3, 0.3, 11.1, 11.7, 12.2], "r²SCAN+rVV10": [0.37, 0.37, 10.3, 11.1, 11.7], "optB88-vdW": [0.3, 0.3, 11.0, 11.7, 12.1], "RPBE": [0.17, 0.17, 12.4, 12.7, 12.9], "log10_prefactor": 14.3}, {"step": "Al(CH3)2* + Cl* → Al(CH3)2Cl*", "rev-vdW-DF2": [-0.43, 10.6, 10.9, 11.1], "r²SCAN+rVV10": [-0.54, 0.08, 11.4, 11.5, 11.6], "optB88-vdW": [-0.41, 0.18, 10.3, 10.6, 10.9], "RPBE": [-0.31, 0.2, 10.1, 10.4, 10.7], "bonds_at_the_saddle": "Al–Cl 3.89 Å", "log10_prefactor": 12.2}, {"step": "Al(CH3)2Cl* → Al(CH3)2Cl(g)", "values": "as above"}, {"step": "Al(CH3)* → Al* + CH3*", "times": "4", "rev-vdW-DF2": [-0.06, 0.55, 6.1, 7.0, 7.7], "r²SCAN+rVV10": [0.07, 0.65, 5.0, 6.2, 7.0], "optB88-vdW": [-0.09, 0.56, 6.0, 7.0, 7.7], "RPBE": [-0.04, 5.3, 6.4, 7.2], "bonds_at_the_saddle": "Al–C 2.16 Å", "log10_prefactor": 11.9}, {"step": "CH3* → CH2* + H*", "times": "13/2", "rev-vdW-DF2": [0.58, 1.52, -2.6, 0.0, 1.8], "r²SCAN+rVV10": [1.48, -2.1, 0.3, 2.1], "optB88-vdW": [0.56, 1.65, -4.0, -1.2, 0.8], "RPBE": [0.72, 1.81, -5.6, -2.6, -0.4], "bonds_at_the_saddle": "C–H 1.67 Å", "log10_prefactor": 13.3}, {"step": "CH2* → CH* + H*", "times": "13/2", "rev-vdW-DF2": [0.64, 0.91, 4.9, 6.4, 7.4], "r²SCAN+rVV10": [0.69, 0.93, 4.8, 6.3, 7.4], "optB88-vdW": [0.64, 0.97, 4.3, 5.9, 7.0], "RPBE": [0.8, 1.09, 3.0, 4.8, 6.1], "bonds_at_the_saddle": "C–H 1.81 Å", "log10_prefactor": 14.4}, {"step": "1/3 Ta(s) + Al* → 1/3 Al3Ta(s)", "times": "3", "reaction_energy_eV": {"rev-vdW-DF2": -0.67, "r²SCAN+rVV10": -0.83, "optB88-vdW": -0.65, "RPBE": -0.67}}, {"step": "2 Ta(s) + Al* → Ta2Al(s)", "reaction_energy_eV": {"rev-vdW-DF2": -0.96, "r²SCAN+rVV10": -1.23, "optB88-vdW": -0.92, "RPBE": -1.01}}, {"step": "2 CH* → C2H2*", "times": "13/4", "rev-vdW-DF2": [-0.13, 0.72, 5.7, 7.0, 7.9], "r²SCAN+rVV10": [-0.2, 0.7, 5.9, 7.2, 8.1], "optB88-vdW": [-0.04, 0.8, 4.8, 6.3, 7.3], "RPBE": [-0.25, 0.72, 5.7, 7.0, 8.0], "bonds_at_the_saddle": "C–C 2.04 Å", "log10_prefactor": 13.3}, {"step": "C2H2* + H* → CH2CH*", "times": "13/4", "rev-vdW-DF2": [-0.57, 0.4, 8.8, 9.6, 10.1], "r²SCAN+rVV10": [-0.63, 0.39, 8.9, 9.6, 10.1], "optB88-vdW": [-0.59, 0.47, 8.1, 9.0, 9.6], "RPBE": [-0.79, 0.44, 8.3, 9.2, 9.7], "bonds_at_the_saddle": "C–H 1.62 Å", "log10_prefactor": 13.1}, {"step": "CH2CH* + H* → C2H4*", "times": "13/4", "rev-vdW-DF2": [-0.54, 0.43, 8.1, 8.9, 9.4], "r²SCAN+rVV10": [-0.49, 0.44, 8.0, 8.8, 9.3], "optB88-vdW": [-0.56, 0.48, 7.5, 8.4, 9.0], "RPBE": [-0.6, 0.54, 6.9, 7.9, 8.6], "bonds_at_the_saddle": "C–H 1.53 Å", "log10_prefactor": 12.6}, {"step": "C2H4* → C2H4(g)", "times": "13/4", "rev-vdW-DF2": [0.63, 0.63, 10.1, 11.2, 11.9], "r²SCAN+rVV10": [0.6, 0.6, 10.4, 11.4, 12.1], "optB88-vdW": [0.68, 0.68, 9.6, 10.7, 11.5], "RPBE": [0.16, 0.16, 13.0, 13.1, 13.1], "log10_prefactor": 16.7}, {"step": "Ta(CH3)2* + H* → Ta(CH3)* + CH4*", "times": "13/2", "rev-vdW-DF2": [0.0, 4.2, 5.7, 6.7], "r²SCAN+rVV10": [0.06, 0.65, 5.1, 6.4, 7.4], "optB88-vdW": [0.0, 3.4, 5.0, 6.1], "RPBE": [-0.2, 0.7, 4.5, 6.0, 6.9], "bonds_at_the_saddle": "Ta–C 2.38 Å, C–H 1.43 Å", "log10_prefactor": 12.1}, {"step": "Ta(CH3)* + CH3* → Ta(CH3)2*", "times": "13/2", "rev-vdW-DF2": [-0.53, 0.31, 8.8, 9.3, 9.7], "r²SCAN+rVV10": [-0.65, 0.22, 9.8, 10.2, 10.4], "optB88-vdW": [-0.49, 0.32, 8.7, 9.3, 9.7], "RPBE": [-0.47, 0.38, 8.0, 8.7, 9.2], "bonds_at_the_saddle": "Ta–C 3.27 Å", "log10_prefactor": 12.1}, {"step": "CH4* → CH4(g)", "times": "13/2", "rev-vdW-DF2": [0.13, 0.13, 11.4, 11.4, 11.5], "r²SCAN+rVV10": [0.14, 0.14, 11.4, 11.4, 11.4], "optB88-vdW": [0.17, 0.17, 11.1, 11.2, 11.2], "RPBE": [-0.05, 0.0, 13.0, 13.0, 12.8], "log10_prefactor": 12.6}]}]}, "competing_reactions": {"fastest_steps_of_each_reactant_and_ligand": {"Ta(CH3)3Cl2*": [{"step": "Ta(CH3)3Cl2* → Ta(CH3)3Cl2(g)", "rev-vdW-DF2": [0.57, 0.57, 11.2, 12.1, 12.7], "r²SCAN+rVV10": [0.56, 0.56, 11.2, 12.1, 12.7], "optB88-vdW": [0.66, 0.66, 10.2, 11.2, 12.0], "RPBE": [0.0, 13.0, 13.1, 13.1], "log10_prefactor": 17.1}, {"step": "Ta(CH3)3Cl2* + Al* → Ta(CH3)3Cl* + AlCl*", "note": "Its top isn't a converged saddle, but is held where a learned potential's was.", "rev-vdW-DF2": [-1.54, 0.12, 9.7, 9.9, 10.1], "r²SCAN+rVV10": [-1.62, 0.18, 9.0, 9.3, 9.6], "optB88-vdW": [-1.38, 0.09, 9.9, 10.1, 10.2], "RPBE": [-0.78, 0.44, 6.3, 7.1, 7.7], "log10_prefactor": 10.9}, {"step": "Ta(CH3)3Cl2* → Ta(CH3)3Cl* + Cl*", "values": "as above"}], "Al(CH3)3*": [{"step": "Al(CH3)3* → Al(CH3)2* + CH3*", "values": "as above"}, {"step": "Al(CH3)3* → Al(CH3)3(g)", "rev-vdW-DF2": [1.18, 1.18, 6.5, 8.5, 9.9], "r²SCAN+rVV10": [1.39, 1.39, 4.2, 6.6, 8.3], "optB88-vdW": [1.12, 1.12, 7.0, 9.0, 10.3], "RPBE": [0.26, 0.26, 13.0, 13.1, 13.1], "log10_prefactor": 18.8}, {"step": "Ta(CH3)3Cl2* + Al(CH3)3* → Al(CH3)3Cl* + Ta(CH3)3Cl*", "note": "Its top is the highest of several saddles.", "rev-vdW-DF2": [-1.43, 0.36, 7.8, 8.4, 8.8], "r²SCAN+rVV10": [-1.29, 0.38, 7.5, 8.2, 8.7], "optB88-vdW": [-1.41, 0.34, 7.9, 8.5, 8.9], "RPBE": [-0.89, 0.84, 2.6, 4.1, 5.2], "bonds_at_the_saddle": "Ta–Cl 2.36 Å, Cl–Al 5.22 Å", "log10_prefactor": 11.5}], "H2*": [{"step": "H2* → H2(g)", "rev-vdW-DF2": [0.06, 0.06, 11.6, 11.5, 11.5], "r²SCAN+rVV10": [0.05, 0.05, 11.6, 11.5, 11.5], "optB88-vdW": [0.07, 0.07, 11.5, 11.4, 11.4], "RPBE": [-0.01, 0.0, 12.3, 12.1, 12.0], "log10_prefactor": 12.0}, {"step": "H2* → 2 H*", "rev-vdW-DF2": [0.18, 1.0, 0.3, 1.9, 3.0], "r²SCAN+rVV10": [1.01, 0.1, 1.8, 3.0], "optB88-vdW": [0.17, 1.03, -0.1, 1.6, 2.8], "RPBE": [0.28, 1.08, -0.6, 1.2, 2.5], "bonds_at_the_saddle": "H–H 1.22 Å", "log10_prefactor": 10.7}, {"step": "H2* + Cl* → HCl* + H*", "rev-vdW-DF2": [1.46, 1.46, -4.3, -1.8, 0.0], "r²SCAN+rVV10": [1.48, 1.48, -4.7, -2.1, -0.3], "optB88-vdW": [1.51, 1.51, -4.9, -2.3, -0.4], "RPBE": [1.42, 1.46, -4.6, -2.0, -0.2], "bonds_at_the_saddle": "H–H 1.50 Å, H–Cl 1.35 Å", "log10_prefactor": 11.0}], "CH3*": [{"step": "CH3* → CH2* + H*", "values": "as above"}, {"step": "CH3* → CH3(g)", "rev-vdW-DF2": [2.13, 2.13, -6.2, -2.5, 0.1], "r²SCAN+rVV10": [1.94, 1.94, -4.2, -0.8, 1.5], "optB88-vdW": [2.14, 2.14, -6.3, -2.6, 0.0], "RPBE": [1.8, 1.8, -2.7, 0.4, 2.6], "log10_prefactor": 16.2}]}, "the_precursor_alone": {"gases_given_off_less_taken_up_per_nm2": {"H2(g)": 13, "C2H4(g)": 13, "Ta(CH3)3Cl2(g)": -11, "AlCl3(g)": 5.7, "CH3(g)": 2.6, "CH4(g)": 1.9, "HCl(g)": 1.8}, "left_on_each_nm2": {"Cl*": 1.6, "AlCl3*": 0.083}, "one_of_its_routes": "7/15 Al3Ta(s) + Ta(CH3)3Cl2(g) → 11/15 Ta2Al(s) + 2/3 AlCl3(g) + 3 CH3(g)", "steps": [{"step": "Ta(CH3)3Cl2(g) → Ta(CH3)3Cl2*", "values": "as above"}, {"step": "Ta(CH3)3Cl2* → Ta(CH3)3Cl* + Cl*", "values": "as above"}, {"step": "Ta(CH3)3Cl* → Ta(CH3)2Cl* + CH3*", "values": "as above"}, {"step": "Ta(CH3)2Cl* → Ta(CH3)Cl* + CH3*", "values": "as above"}, {"step": "CH3* → CH3(g)", "times": "3", "values": "as above"}, {"step": "Ta(CH3)Cl* + Cl* → Ta(CH3)Cl2*", "values": "as above"}, {"step": "Ta(CH3)Cl2* → TaCl2* + CH3*", "values": "as above"}, {"step": "TaCl2* → TaCl* + Cl*", "values": "as above"}, {"step": "TaCl* → Ta* + Cl*", "values": "as above"}, {"step": "Ta* → Ta(s)", "values": "as above"}, {"step": "2/5 Al3Ta(s) → 1/5 Ta2Al(s) + Al*", "times": "7/6", "values": "as above"}, {"step": "2 Ta(s) + Al* → Ta2Al(s)", "times": "1/2", "values": "as above"}, {"step": "Al* + Cl* → AlCl*", "times": "2/3", "values": "as above"}, {"step": "AlCl* + Cl* → AlCl2*", "times": "2/3", "values": "as above"}, {"step": "AlCl2* + Cl* → AlCl3*", "times": "2/3", "rev-vdW-DF2": [-0.48, 0.06, 11.8, 11.9, 12.0], "r²SCAN+rVV10": [-0.56, 0.07, 11.7, 11.8, 11.9], "optB88-vdW": [-0.5, 0.04, 12.0, 12.1, 12.2], "RPBE": [-0.39, 0.05, 11.9, 12.0, 12.1], "bonds_at_the_saddle": "Al–Cl 5.23 Å", "log10_prefactor": 12.4}, {"step": "AlCl3* → AlCl3(g)", "times": "2/3", "rev-vdW-DF2": [2.32, 2.32, -7.3, -3.2, -0.4], "r²SCAN+rVV10": [2.44, 2.44, -8.6, -4.3, -1.3], "optB88-vdW": [2.3, 2.3, -7.2, -3.1, -0.3], "RPBE": [1.45, 1.45, 1.9, 4.4, 6.1], "log10_prefactor": 17.1}]}, "by_thermodynamics": {"Ta(CH3)3Cl2": {"reaction": "10/13 Al3Ta(s) + Ta(CH3)3Cl2(g) → 0.4103 Al4C3(s) + 2/3 AlCl3(s) + 23/13 TaC(s) + 9/2 H2(g)", "electronic energy, and free energy at 200, 300 and 400 °C with each gas at 1 bar, in eV": {"rev-vdW-DF2": [-2.66, -4.83, -5.11, -5.41], "r²SCAN+rVV10": [-2.38, -4.56, -4.84, -5.14], "optB88-vdW": [-2.87, -5.04, -5.33, -5.62], "RPBE": [-0.5, -2.67, -2.96, -3.25]}}, "Al(CH3)3": {"reaction": "9/13 Al3Ta(s) + Al(CH3)3(g) → 10/13 Al4C3(s) + 9/13 TaC(s) + 9/2 H2(g)", "electronic energy, and free energy at 200, 300 and 400 °C with each gas at 1 bar, in eV": {"rev-vdW-DF2": [-0.05, -2.27, -2.56, -2.87], "r²SCAN+rVV10": [0.1, -2.12, -2.41, -2.71], "optB88-vdW": [-0.29, -2.51, -2.8, -3.1], "RPBE": [1.38, -0.84, -1.13, -1.44]}}, "H2": "none"}, "decomposition_in_the_gas": {"method": "Single points in Gaussian bases in our DFT code, on PBE0-D3(BJ) structures, for the single steps that a search with the learned potential OrbMol-v2 found likeliest. Saddles have transition-state theory's rates, and bonds that break without one a ceiling, from rejoining at every collision. Surfaces, chains and routes of several steps aren't counted, and can be far faster. Against 5 measured rates of silanes' and aluminium alkyls' eliminations at high pressure, the rates were off by a mean factor of 18.1 in ωB97M-V, 19.8 in PBE0-D3(BJ) and 86.0 in r²SCAN-D4. So ωB97M-V missed our pass mark (tenfold, with differences under 50% off and 85% right in sign). No transition metal's rate was checked, nor the slowing at low pressure. These rates aren't in the simulation.", "Ta(CH3)3Cl2": {"fastest_at_400_°C": "Ta(CH3)3Cl2 → Ta(CH2)(CH3)Cl2 + CH4", "doubts": ["The total lacks Ta(CH3)3Cl2 → Ta(CH3)Cl2 + C2H6, which has no rate but may be faster."], "log10 of the calculated channels' forward rate per second at 200, 300 and 400 °C": {"ωB97M-V": [-5.2, -1.8, 0.7], "PBE0-D3(BJ)": [-3.7, -0.6, 1.6], "r²SCAN-D4": [-3.6, -0.5, 1.7], "ωB97M(2)": [-4.0, -0.9, 1.4], "CCSD(T)": [-3.5, -0.4, 1.7]}}, "Al(CH3)3": {"fastest_at_400_°C": "Al(CH3)3 → Al(CH3)2 + CH3", "log10 of a ceiling on the calculated channels' forward rate per second at 200, 300 and 400 °C": {"ωB97M-V": [-21.6, -14.8, -9.9], "PBE0-D3(BJ)": [-18.9, -12.6, -8.1], "r²SCAN-D4": [-17.6, -11.4, -7.1], "ωB97M(2)": [-21.1, -14.3, -9.6], "CCSD(T)": [-20.3, -13.7, -9.0]}}, "H2": {"fastest_at_400_°C": "H2 → 2 H", "log10 of a ceiling on the calculated channels' forward rate per second at 200, 300 and 400 °C": {"ωB97M-V": [-39.8, -31.6, -25.8], "PBE0-D3(BJ)": [-38.0, -30.1, -24.5], "r²SCAN-D4": [-39.4, -31.3, -25.6], "ωB97M(2)": [-39.8, -31.6, -25.8], "CCSD(T)": [-40.2, -31.9, -26.1]}}}}, "simulated_growth": {"about": "Simulated every 25 °C. Growth is the metal's atoms a nm² in the last cycle, and counts from 0.15. That deposit may then still be changing, by tenfold or more. What one reactant deposits otherwise is named at about that share, and etching is a net loss of the metal. Such rates assume an endless supply of gas. Self-limited growth needn't be saturated, since the cycle may clear the residues that stop a reactant by itself. A window is where growth is self-limited, the metal's share of the deposit is within 9 at.% of the film's, the precursor doesn't go on depositing with its residues, and no foreign solid is named. One is named only if it's favoured at the end of every dose (in unlimited growth, of the precursor's), among the elements and the incomplete set of compounds, nearly all binary, that were calculated. The face also has to hold over one atom a nm² of each of its foreign elements, even if only in whole ligands, so a solid may be favoured within a window too. Of several, the one that gains most for each of its atoms is named, though another may be more stable. All four functionals put every checked deposition from a halide, a carbonyl or RuO4 too far uphill, by about half of its enthalpy's mean size, so a lack of growth, or etching, may be false even where they agree.", "doubt": "Any metal from the precursor by itself grows at this compound face's rates, though it would soon cover the face, so such growth may be false. The precursor's carbon has no sink in the model's main runs, so any that stays shuts the face, and limits the growth by assumption. A lack of deposition by the precursor alone, or a window's upper end, is therefore no sign that it's stable.", "rev-vdW-DF2": {"Ta in a cycle": [0, 0, 5.4], "Al in a cycle": [0, 2.6], "Ta from the precursor alone, with no sink for its carbon": [0, 0, 0.019, 0.0088, 0.028, 0.98], "the same if its residues can form solids": [0, 0, 0.019, 0.0088, 0.028, 0.17, 1.2], "Ta from the precursor alone, if its residues can form solids, and its carbon graphite, with no barrier": [0, 0, 0.03, 0.0088, 0.24, 1.5], "C left in broken ligands by its first dose": [0.018, 0, 0, 0.009], "at_175_°C_where_the_cycles_give_no_growth": {"most_limiting_step": "TaCl* → Ta* + Cl*, in the dose and purge of Ta(CH3)3Cl2. Its barrier on the bare face is 0.92 eV. Made ten times faster both ways, it raises the growth a few cycles later from 0.059 to 0.19, the most of 20 tried that pile up no residue. It makes a bare adatom, which real growth may not need."}}, "r²SCAN+rVV10": {"°C": [100, 150, 200, 250, 350], "Ta in a cycle": [0, 0.007, 0.056, 7.1, 10], "Al in a cycle": [0, 0, 21, 32], "Ta from the precursor alone, with no sink for its carbon": [0, 0, 0.007, 0.011, 0.0085, 0.026], "Ta from the precursor alone, if its residues can form solids, and its carbon graphite, with no barrier": [0, 0, 0.014, 0.0086], "still_changing_in_the_last_cycle": "75 °C", "where_the_film_loses_almost_only_Al,_which_can't_last": "50 °C", "C left in broken ligands by its first dose": [0.012, 0, 0, 0], "at_200_°C_where_the_cycles_give_no_growth": {"most_limiting_step": "Ta(CH3)* + H* → Ta* + CH4*, in the dose and purge of Al(CH3)3. Its barrier on the bare face is 0.35 eV. Made ten times faster both ways, it raises the growth a few cycles later from 0.056 to 0.5, the most of 23 tried that pile up no residue. It makes a bare adatom, which real growth may not need."}}, "optB88-vdW": {"°C": [100, 150, 200, 250, 350], "Ta in a cycle": [0, 3.8, 3.5], "Al in a cycle": [-0.006, 0, 0], "Ta from the precursor alone, with no sink for its carbon": [0, 0, 0.021, 0.021, 0.053, 0.17, 0.57], "Ta from the precursor alone, if its residues can form solids, and its carbon graphite, with no barrier": [0, 0, 0.02, 0.021, 0.053, 0.18, 0.58], "atoms from Al(CH3)3 alone, in one dose after a long exposure of the clean face": [0, 0, 0, 0, 0, 0.28, 0], "earlier_cycles_that_did_grow_where_the_last_doesn't,_if_ten_or_more": {"150 °C": 12, "175 °C": 16}, "C left in broken ligands by its first dose": [0.011, 0.01, 0.0088], "at_175_°C_where_the_cycles_give_no_growth": {"most_limiting_step": "Ta(CH3)2* + H* → Ta(CH3)* + CH4*, in the dose and purge of H2. Its barrier on the bare face is 0.81 eV. Made ten times faster both ways, it raises the growth a few cycles later from 0.015 to 0.075, the most of 15 tried that pile up no residue."}}, "RPBE": {"°C": [100, 150, 200, 250, 350], "Ta in a cycle": [0, 0, 0, 0, 0, 0, 0], "Al in a cycle": [0, 0, 0, 0, 0.27, 9.9], "Ta from the precursor alone, with no sink for its carbon": [0, 0, 0, 0, 0, 0, 0], "Ta from the precursor alone, if its residues can form solids, and its carbon graphite, with no barrier": [0, 0, 0, 0, 0, 0, 0], "atoms from Al(CH3)3 alone, in one dose after a long exposure of the clean face": [0, 0, 0, 0, 0.27, 9.9], "C left in broken ligands by its first dose": [0, 0, 0, 0, 0, 0, 0], "at_325_°C_where_the_cycles_give_no_growth": {"left_on_each_nm2": {"Al*": 15}, "most_limiting_step": "Ta(CH3)3Cl2* → Ta(CH3)3Cl* + Cl*, in the dose and purge of Ta(CH3)3Cl2. Its barrier on the bare face is 0.60 eV. Made ten times faster both ways, it raises the growth a few cycles later from 2.1e-07 to 2.1e-06, the most of 40 tried that pile up no residue."}}, "rev-vdW-DF2, if every adsorbate crowds every other": {"50 to 100 °C": "no growth of Al3Ta", "125 to 175 °C": "no growth of Al3Ta, with solid TaC favoured", "200 to 225 °C": "self-limited growth, off the film's composition, with solid TaC favoured", "250 to 400 °C": "self-limited growth, off the film's composition; a dose converts or removes nearly all of the main solid within reach, so the amounts may depend on that assumed depth", "425 to 475 °C": "unlimited growth, off the film's composition; a dose converts or removes nearly all of the main solid within reach, so the amounts may depend on that assumed depth; the precursor by itself deposits more if its residues can form TaC", "500 to 600 °C": "unlimited growth, off the film's composition; a dose converts or removes nearly all of the main solid within reach, so the amounts may depend on that assumed depth", "625 to 650 °C": "unlimited growth; a dose converts or removes nearly all of the main solid within reach, so the amounts may depend on that assumed depth; the precursor by itself deposits more if its residues can form TaC"}, "rev-vdW-DF2, if a metal atom can join or leave the film with one halogen, as at a kink": {"50 to 75 °C": "no growth of Al3Ta", "100 to 175 °C": "no growth of Al3Ta, with solid TaC favoured", "200 to 225 °C": "self-limited growth, off the film's composition, with solid TaC favoured", "250 to 275 °C": "self-limited growth, off the film's composition", "300 to 400 °C": "self-limited growth, off the film's composition; a dose converts or removes nearly all of the main solid within reach, so the amounts may depend on that assumed depth", "425 °C": "unlimited growth, off the film's composition; a dose converts or removes nearly all of the main solid within reach, so the amounts may depend on that assumed depth; the precursor by itself deposits more if its residues can form TaC", "450 to 600 °C": "unlimited growth, off the film's composition; a dose converts or removes nearly all of the main solid within reach, so the amounts may depend on that assumed depth", "625 to 650 °C": "unlimited growth; a dose converts or removes nearly all of the main solid within reach, so the amounts may depend on that assumed depth; the precursor by itself deposits more if its residues can form TaC"}}, "one_simulated_cycle": {"about": "Only the largest amounts are given.", "doses": [{"dose": "Ta(CH3)3Cl2", "gases_given_off_less_taken_up": {"Al(CH3)2Cl(g)": 5.5, "Al(CH3)3(g)": 1.8, "C2H4(g)": 1.2, "H2(g)": 1.1, "Al(CH3)Cl2(g)": 0.28}, "left_after_its_purge": {"Cl*": 1.9, "TaCl4*": 1.1, "TaCl2*": 0.061}, "change_in_solids": {"Ta2Al(s)": -3.0, "Al3Ta(s)": -1.5}}, {"dose": "Al(CH3)3", "gases_given_off_less_taken_up": {"Al(CH3)3(g)": -1300, "AlH(CH3)2(g)": 1300, "C2H4(g)": 660, "CH4(g)": 20, "Al(CH3)2Cl(g)": 6.9, "H2(g)": 4.9, "C2H2(g)": 0.91}, "left_after_its_purge": {"Al*": 0.085}, "change_in_solids": {"Ta2Al(s)": 5.6, "Al3Ta(s)": 2.8}}, {"dose": "H2", "gases_given_off_less_taken_up": {}, "left_after_its_purge": {"Al*": 0.085}, "change_in_solids": {}}]}, "simulated_window_up_to_400_°C": {"RPBE": "none", "rev-vdW-DF2, if a metal atom can join or leave the film with one halogen, as at a kink": "none", "self-limited growth, without the window's other conditions": {"RPBE": "none"}}}